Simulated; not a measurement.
{"formula": "In2S3", "space_group": "C2/m", "property": "Bader charges", "method": {"name": "r²SCAN, with Bader's analysis of the density", "program": "our DFT code", "known_error": "In our tests on over 100 crystals, our DFT code's and VASP's mean charges of an element differed by 0.01 e in the median, and by about 0.3 e at most, in perchlorates, where our DFT code's match a calculation with all the electrons."}, "notes": ["Sites are numbered by element in the order of the structure's list, and are given only where an element's atoms differ by 0.05 e or more.", "A Bader charge is not an oxidation state: in a salt it's usually smaller, and in an alloy it also counts how the atoms share the space.", "Our own script averages the atoms' charges, and gives any maximum of the density on a bond between two like atoms of a non-metal or metalloid to those atoms."], "structure": {"cell": {"a": 16.496, "b": 3.947, "c": 7.531, "beta": 102.71}, "sites": [["In", "4i", 0.0883, 0, 0.3036], ["In", "4i", 0.3369, 0, 0.1858], ["S", "4i", 0.1713, 0, 0.0598], ["S", "4i", 0.1825, 0, 0.6063], ["S", "4i", 0.4989, 0, 0.2462]], "relaxed_in": "r²SCAN", "starting_structure": "a calculated one from the Open Quantum Materials Database"}, "values": {"mean_charges_e": {"In": 1.43, "S": -0.95}, "charges_of_unlike_sites_e": {"In1": 1.38, "In2": 1.48, "S1": -0.97, "S2": -0.92, "S3": -0.97}, "mean_basin_volumes_Å3": {"In": 17.1, "S": 28.4}}, "ground_state": {"method": "r²SCAN", "program": "our DFT code", "energy_above_hull_meV_per_atom": 30, "magnetic_order": "none"}, "notes_on_the_results": {"notes": ["The remaining notes are on the crystal's structure and ground state.", "The crystal lies 30 meV per atom above another structure of this formula, a measured one (COD 4000813) in space group I4_1/amd.", "At its size, the gap in r²SCAN is typically 20 to 40% too narrow, by our tests, and can be under half the real one."]}, "run_times": {"this_property": ["Our DFT code, r²SCAN single point with Bader charges (10 atoms, 160 k-points): 16 s on 4 vCPUs (AMD EPYC)."]}}